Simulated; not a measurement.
{"formula": "Co2Ni3Pt3", "space_group": "Immm", "property": "Bader charges", "method": {"name": "r²SCAN, with Bader's analysis of the density", "program": "our DFT code", "known_error": "In our tests on over 100 crystals, our DFT code's and VASP's mean charges of an element differed by 0.01 e in the median, and by about 0.3 e at most, in perchlorates, where our DFT code's match a calculation with all the electrons."}, "notes": ["Sites are numbered by element in the order of the structure's list, and are given only where an element's atoms differ by 0.05 e or more.", "A Bader charge is not an oxidation state: in a salt it's usually smaller, and in an alloy it also counts how the atoms share the space.", "Our own script averages the atoms' charges, and gives any maximum of the density on a bond between two like atoms of a non-metal or metalloid to those atoms.", "Electrons between the atoms, as in an electride, count as an atom's unless the density has a maximum there.", "The values leave out spin–orbit coupling.", "The remaining notes are on the crystal's structure and ground state.", "r²SCAN puts the magnetic metals Cr, Fe and Co too low in energy beside many of their compounds, so one that has been made can seem unstable, most of all where that element is among its competing phases.", "r²SCAN can give a metal moments that are too large, or that the real one lacks, and can choose the wrong order."], "values": {"mean_charges_e": {"Co": 0.41, "Ni": 0.3, "Pt": -0.57}, "charges_of_unlike_sites_e": {"Ni1": 0.38, "Ni2": 0.25, "Pt1": -0.44, "Pt2": -0.64}, "mean_basin_volumes_Å3": {"Co": 10.2, "Ni": 10.1, "Pt": 16.6}}, "structure": {"cell": {"a": 3.585, "b": 3.735, "c": 14.999}, "sites": [["Co", "4i", 0, 0, 0.2503], ["Ni", "2a", 0, 0, 0], ["Ni", "4j", 0.5, 0, 0.3694], ["Pt", "2c", 0.5, 0.5, 0], ["Pt", "4j", 0.5, 0, 0.1299]], "relaxed_in": "r²SCAN", "starting_structure": "a calculated one from the Alexandria database"}, "ground_state": {"method": "r²SCAN", "program": "our DFT code", "energy_above_hull_meV_per_atom": 11, "magnetic_order": "ferromagnetic"}, "run_times": {"this_property": ["Our DFT code, r²SCAN single point with Bader charges (8 atoms, 1,125 k-points, spin-polarised): 69 s on 16 vCPUs (AMD EPYC)."]}}